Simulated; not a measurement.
{"formula": "PtS2", "space_group": "P-3m1", "property": "relaxed structure and ground state", "method": {"name": "PBEsol", "program": "dft", "in_general": "The crystal is relaxed with density functional theory in a plane-wave PAW code, using PBEsol, a GGA functional, with spin. DFT starts from a learned potential's guess (PET-MAD or PET-OMat) where that lies near the starting structure, and from the starting structure too where the guess goes far. A few collinear magnetic orders are tried wherever a moment survives, and the relaxation keeps the starting symmetry unless such an order lowers it. All this is at 0 K, for perfectly ordered crystals, without zero-point energy, spin–orbit coupling, a Hubbard U or long-range dispersion forces."}, "structure": {"cell": {"a": 3.572, "c": 4.768}, "sites": [["Pt", "1a", 0, 0, 0], ["S", "2d", "1/3", "2/3", 0.251]], "relaxed_in": "PBEsol", "starting_structure": "a measured one from the Crystallography Open Database", "before_relaxation": {"space_group": "P-3m1", "cell": {"a": 3.537, "c": 5.019}, "sites": [["Pt", "1a", 0, 0, 0], ["S", "2d", "1/3", "2/3", 0.25]]}}, "values": {"volume_Å3_per_atom": 17.56, "density_g_per_cm3": 8.17, "formation_energy_eV_per_atom": -0.427, "band_gap_eV": 0.13, "least_direct_gap_eV": 0.64, "magnetic_order": "none"}, "measured": ["Measured at an unlisted temperature: a = 3.537 Å and c = 5.019 Å (Zeitschrift für Physikalische Chemie, Abteilung B: Chemie der Elementarprozesse, Aufbau der Materie 2, 349, 1929; COD 1541044). Cells that old were often given in kX units, and so may be 0.2% too short. The relaxed volume is 3.1% smaller. In the measured cell, the relaxed fractional coordinates put every atom within 0.01 Å of its measured place."], "notes_on_the_results": {"notes": ["Relaxed PtS₂: space group P-3m1, 3 atoms in the primitive cell, 17.56 Å³ per atom, 8.17 g/cm³", "Neighbours: Pt has 6 S at 2.38 Å [PtS₆ octahedron, angles 83 to 97°]. S has 3 Pt at 2.38 Å. The shortest Pt–Pt distance is 3.57 Å.", "The strongest bonds, judged by their lengths, form layers, and the shortest contact between those is S–S at 3.15 Å.", "Formation energy: −0.427 eV per atom, from fcc Pt (space group Fm-3m) and orthorhombic S₈ (space group Fddd).", "Magnetism: no moments survive from a start with parallel spins.", "Band gap (PBEsol): 0.13 eV, indirect, from Γ to a point near k = (0, 0.3, 0.28). The least direct gap is 0.64 eV, at a point near k = (0, 0.27, 0.26). Here k is in the reciprocal axes of the conventional cell."]}, "run_times": {"this_calculation": ["PBEsol single point, 4 runs (3 atoms): from 1 s (288 k-points, light settings) to 7 s (240 k-points, spin-polarised) on 4 vCPUs (Intel Xeon), summing to 16 s.", "PBEsol relaxation, 3 runs (3 atoms): from 2 s (384 k-points, 2 steps) to 25 s (384 k-points, 13 steps) on 4 vCPUs (Intel Xeon), summing to 37 s.", "PBEsol single point with band energies, 3 runs (3 atoms, 525 k-points): from 2 s (bands at 50 k-points) to 8 s (bands at 232 k-points) on 4 vCPUs (Intel Xeon), summing to 16 s.", "Together these used 4.6 vCPU-minutes."]}}